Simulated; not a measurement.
{"fragment": "Ti(HF)(NH)F", "formula": "TiH2NF2", "face": "TiN(100)", "about": "Part of a network of reactions for the thermal atomic layer deposition of TiN on itself. The slab was cut from the crystal at rev-vdW-DF2's lattice (a = 4.230 Å), and is 6.4 Å thick, with its lowest 50% of atoms held and N and Ti outermost. In rev-vdW-DF2 it had the lowest surface energy of 6 endings with the film's own formula, of 6 low-index faces that aren't polar, each in its smallest cell. In rev-vdW-DF2's tests of this slab with Cl, CO and an adatom, a finer k-mesh than the energies' moved an energy of adsorption by up to 0.03 eV (1.4%), a wider cell (where the site was the same) by 0.010 eV (0.5%), and more held layers by 0.12 eV (6.2%), where the percentages are of those energies' mean size. Its low work function can bring the program's warning of density in the vacuum, but 7.5 Å more vacuum moved the energies of NH₃, NH₂ and Br by under 0.001 eV (0.1% of their binding). Vibrations are taken on a rigid slab, so by the reduced mass the stretch of a bond to one of its N, other than H's, can be a quarter or more too low.", "method": "Plane-wave PAW DFT. rev-vdW-DF2 made the structures and vibrations, from starts that learned potentials proposed, and r²SCAN+rVV10, optB88-vdW and RPBE are single points on those structures. optB88-vdW is close kin to rev-vdW-DF2, so their agreement shows little, and RPBE has no dispersion, so it binds large fragments too weakly. A star marks what is adsorbed. Each fragment is alone in its cell on a clean face, where a film that grows is crowded and rough. Energies are electronic, with no zero-point energy unless they say so. The slab is Ti48N48, with its lowest 48 atoms held, in a cell of 1.07 nm² by 22.5 Å, with a dipole correction. Its k-mesh is 2×2 shifted for structures and 3×3 for energies, which are extrapolated from a Gaussian smearing of 0.2 eV. Each energy had a search for lower electronic states. rev-vdW-DF2's also tested for a magnet, and the other methods have spin only where it found one. Free molecules and solids were relaxed in rev-vdW-DF2 too, in cells and meshes of their own, and each method has one cutoff for them and the slab. Atoms count as bonded within 1.22 times the sum of their covalent radii plus 0.1 Å, and hollows of different stacking aren't told apart. Wavenumbers are with the slab held still, so by the reduced mass the stretch of a bond to one of its atoms is too low, by up to about half where that atom is much the lighter.", "search": "The learned potential PET-MAD relaxed 112 starts, which were made by docking it at random sites. It then tried 64 changes to the lowest. Another learned potential relaxed 144 more starts. DFT relaxed 2 of the proposed structures.", "known_errors": ["Against 9 binding energies of H, O and small molecules on Ru, Rh and Ir, derived from measurements, the mean absolute error was 0.33 eV (29% of the mean size) in rev-vdW-DF2, 0.49 (43%) in r²SCAN+rVV10, 0.33 (29%) in optB88-vdW and 0.29 (25%) in RPBE. In rev-vdW-DF2, all of them were too strong. RPBE's error is mostly that of NH₃ and two alkanes, which it binds too weakly or not at all. In rev-vdW-DF2, 7 differences between them of over 0.2 eV (0.61 on average) were 25% off, and 100% had the right sign. So rev-vdW-DF2 missed our pass mark (0.2 eV and 25%, with differences under 50% off and 85% right in sign). Trends between faces are barely tested. No measured case had a halogen, a precursor or a large ligand, or was on Mo or a compound.", "In all 26 whole reactions that were checked against tabulated enthalpies (of metal halides, carbonyls and RuO₄), all four methods put the way from the gaseous precursor to the film too far uphill, by a mean 1.6 to 1.9 eV a molecule (47% to 57% of the mean size). Their spread doesn't show this error, and how it's shared among the steps is unknown.", "A random 75 early fragments were searched again, about three times as hard and from another seed. In rev-vdW-DF2 that found a state over 0.1 eV lower (3% of a mean formation energy) in 6 of them, by at most 0.8 eV. The larger ones among them had had about 50 to 65 starts on PET-MAD, where later ones have 112."], "first_starts_that_became_something_else_on_PET-MAD": {"Ti(NH)F2* + H*": 73, "Ti(NH2)F2*": 22, "TiH(NH)F2*": 4}, "formation_energy_eV": {"reaction": "Ti(solid) + 2 HF(g) + NH3(g) → Ti(HF)(NH)F* + 1.5 H2(g)", "rev-vdW-DF2": -2.92, "r²SCAN+rVV10": -3.31, "optB88-vdW": -3.23, "RPBE": -1.85, "range": "1.46 eV, 52% of their mean size (0.39 eV without RPBE)", "signs": "agree"}, "in_rev-vdW-DF2": {"bonded": "Ti to 1 N and 4 Ti; F to 1 Ti; N to 1 Ti", "bonds_to_the_slab_Å": {"Ti1–N(s)": [1.91], "Ti1–Ti(s)": [2.83, 2.96, 3.0, 3.03], "F4–Ti(s)": [2.18], "N5–Ti(s)": [2.05]}, "own_bonds_Å": {"Ti1–F2": 2.26, "F2–H3": 0.98, "Ti1–F4": 2.07, "Ti1–N5": 1.83, "N5–H6": 1.02}, "bader_charge_e": -0.37, "bader_charges_e": {"Ti1": 1.43, "F2": -0.74, "H3": 0.72, "F4": -0.79, "N5": -1.33, "H6": 0.35}, "work_function_eV": {"clean": 3.17, "with_it": 3.64}, "d_band_centre_of_the_bonded_atoms_when_clean_eV": 0.79, "largest_move_of_a_slab_atom_Å": 0.24, "wavenumbers_cm-1": "19 104 108 134 153 164 189 273 333 404 437 453 573 708 714 905 3125 3435", "structure_Å": "Ti1 0.00 0.00 1.92; F2 -0.12 -0.78 4.04; H3 0.13 -1.61 3.58; F4 0.46 -2.01 2.11; N5 -0.31 1.80 2.10; H6 -0.41 2.59 2.75; Ti(s) -0.38 2.12 0.08; Ti(s) 2.22 0.41 -0.10; Ti(s) -2.12 -0.46 -0.09; Ti(s) 0.49 -2.19 -0.06; N(s) 0.05 -0.03 0.01"}, "doubts": ["Some of these results are doubtful; see the notes after them."], "notes_on_the_results": {"doubts": ["In DFT 1 of its 2 starts didn't stay whole, and the lowest of those became Ti(NH2)F2*, so this minimum may be a high and short-lived one, whose energy is no guide to how strongly the face binds it."]}, "run_times": ["a search for a fragment's poses with the learned potential PET-MAD (102 atoms): 475 s on 16 vCPUs (AMD EPYC).", "relaxations with a learned potential, and not DFT (102 atoms): 28 s on one shared H100.", "rev-vdW-DF2 relaxation of a slab, 3 runs (96 to 102 atoms): 72 to 766 s each on 16 vCPUs (AMD EPYC, Intel Xeon).", "rev-vdW-DF2 single point on a slab, with a search for lower electronic states, 3 runs (96 to 102 atoms): 50 to 317 s each on 16 vCPUs (AMD EPYC, Intel Xeon).", "r²SCAN+rVV10 single point on a slab, with a search for lower electronic states, 2 runs (96 to 102 atoms): 131 to 590 s each on 16 vCPUs (AMD EPYC, Intel Xeon).", "optB88-vdW single point on a slab, with a search for lower electronic states, 2 runs (96 to 102 atoms): 71 to 105 s each on 16 vCPUs (Intel Xeon).", "RPBE single point on a slab, with a search for lower electronic states, 2 runs (96 to 102 atoms): 47 to 52 s each on 16 vCPUs (AMD EPYC, Intel Xeon).", "rev-vdW-DF2 force constants of an adsorbate by finite differences in the DFT code (102 atoms): 1,462 s on 16 vCPUs (Intel Xeon)."]}